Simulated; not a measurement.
{"formula": "LiSr2(CN2)I3", "space_group": "Fd-3m", "property": "dielectric response", "method": {"name": "r²SCAN perturbation theory, at 0 K", "program": "dft", "known_error": "In our tests against measurements, in r²SCAN, electronic permittivities of main-group and closed-shell compounds were typically 4% too high (65 crystals), and static ones under 20 were 4% off (85, mostly measured at room temperature)."}, "notes": ["The indices and the reflectance, at normal incidence, hold well below the gap and above the vibrations, and the polarisability is by Clausius and Mossotti's relation.", "Tensors have x along a and y in the plane of a and b, and a Born tensor is that of the atom at its site's listed position, with a row for each direction of the field.", "The listed frequencies are harmonic, at Γ and transverse, with each degenerate set given once. Stability away from Γ wasn't calculated.", "The values leave out spin–orbit coupling.", "The remaining notes are on the crystal's structure and ground state.", "The gap in r²SCAN is typically 20 to 30% too narrow, by our tests.", "With spin–orbit coupling a gap in r²SCAN is usually too narrow, so it needn't be nearer the real one than the gap without."], "caution": "The crystal's structure or ground state is in some doubt; see the notes after the results.", "values": {"static_permittivity": 11.0, "electronic_permittivity": 3.83, "ionic_permittivity": 7.18, "refractive_index": 1.96, "principal_refractive_indices": [1.958, 1.958, 1.958], "birefringence": 0.0, "reflectance_below_the_gap": 0.105, "electronic_polarisability_Å3_per_formula_unit": 26.1, "static_permittivity_tensor": [[11.0, 0, 0], [0, 11.0, 0], [0, 0, 11.0]], "electronic_permittivity_tensor": [[3.83, 0, 0], [0, 3.83, 0], [0, 0, 3.83]], "born_charges_e": [{"site": "Li", "mean": 1.27, "tensor": [[1.27, -0.02, -0.02], [-0.02, 1.27, -0.02], [-0.02, -0.02, 1.27]]}, {"site": "Sr", "mean": 2.71, "tensor": [[2.71, -0.11, -0.11], [-0.11, 2.71, -0.11], [-0.11, -0.11, 2.71]]}, {"site": "C", "mean": 1.32, "tensor": [[1.32, 1.47, 1.47], [1.47, 1.32, 1.47], [1.47, 1.47, 1.32]]}, {"site": "N", "mean": -2.12, "tensor": [[-2.12, -0.65, -0.65], [-0.65, -2.12, -0.65], [-0.65, -0.65, -2.12]]}, {"site": "I", "mean": -1.25, "tensor": [[-0.99, 0, 0], [0, -1.39, 0.06], [0, 0.06, -1.39]]}], "infrared_active_frequencies_cm-1": [54, 65, 86, 109, 182, 205, 227, 261, 671, 2027], "permittivity_that_each_adds": [2.83, 0.04, 1.12, 0.1, 0.86, 1.47, 0.55, 0.13, 0.03, 0.05], "other_optical_frequencies_cm-1": [45, 46, 48, 53, 56, 67, 72, 72, 74, 77, 87, 91, 93, 99, 104, 105, 145, 145, 172, 198, 209, 211, 221, 259, 260, 263, 272, 298, 669, 670, 1298, 1300, 2091], "highest_polar_longitudinal_frequency_cm-1": 2041}, "structure": {"origin_choice": 2, "cell": {"a": 15.328}, "sites": [["Li", "16c", 0, 0, 0], ["Sr", "32e", 0.283, 0.283, 0.283], ["C", "16d", 0.5, 0.5, 0.5], ["N", "32e", 0.4536, 0.4536, 0.4536], ["I", "48f", 0.3235, 0.125, 0.125]], "relaxed_in": "r²SCAN", "starting_structure": "a measured one from the Crystallography Open Database"}, "ground_state": {"method": "r²SCAN", "program": "dft", "energy_above_hull_meV_per_atom": 0, "magnetic_order": "none"}, "notes_on_the_results": {"notes": ["Of the 7.18 that the ions add to the mean permittivity, 2.83 comes from the vibration at 54 cm⁻¹ (kinetic energy 54% I and 38% Sr), 1.47 from that at 205 cm⁻¹ (60% N, 24% C and 14% Sr) and 1.12 from that at 86 cm⁻¹ (72% I and 22% Sr). The polar vibrations' mean frequency, weighted by what each adds and taken over inverse squares, is 77 cm⁻¹.", "The lowest optical vibration's kinetic energy is 78% I and 21% Sr, and the highest one's 70% C and 30% N.", "The structure's symmetry forbids piezoelectricity.", "The remaining notes are on the crystal's structure and ground state.", "The ground state's band edges weren't searched for again with spin–orbit coupling, so its gap with that may be too wide."]}, "run_times": {"this_property": ["r²SCAN DFPT Γ-point phonons, permittivity and Born charges with their ground state (36 atoms, 16 k-points, further k-points of its own for the field's response): 3.2 min on 16 vCPUs (Intel Xeon)."]}}